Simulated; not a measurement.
{"formula": "BeGeBr4", "space_group": "Cmcm", "property": "refractive index and optical absorption", "method": {"name": "r²SCAN+rVV10 by independent particles, moved to HSE06's gap, without excitons, local fields, phonons or spin–orbit coupling", "program": "dft", "known_error": "In our tests on 54 crystals with direct gaps over 1.2 eV, it missed the refractive index measured below the gap by 3% on average, while Abbe numbers were about a quarter too high, and absorption near the edge was often only half the measured."}, "notes": ["Local fields would lower the index and the absorption most for light polarised perpendicular to its layers. In our tests on four layered semiconductors, that index less the one within the layers was 0.2 to 0.6 too high, so a large birefringence may be half the real one, and a small one many times too small or of the wrong sign.", "The onsets share the error of HSE06's gap. In our tests on 31 oxides and halides of Zn, Cd, Ga, In, Ge, Sn or Sb, HSE06's gap was nearly always narrower than the measured one, by 0.55 eV on average.", "Coordinates of k are in the reciprocal axes of the conventional cell.", "The remaining notes are on the crystal's structure and ground state.", "The gap of a halide in r²SCAN+rVV10 is typically 25 to 35% too narrow, by our tests."], "values": {"refractive_index_at_long_wavelengths": 2.08, "electronic_permittivity": 4.31, "refractive_index_at_589_nm": 2.17, "refractive_index_at_589_nm_by_polarisation": {"along a": 2.32, "along b": 2.09, "along c": 2.08}, "birefringence_at_long_wavelengths": 0.176, "birefringence_at_589_nm": 0.238, "abbe_number": 15, "onset_of_direct_absorption_at_1_per_μm_eV": 4.03, "onset_above_band_gap_eV": 0.03, "onset_of_direct_absorption_at_10_per_μm_eV": 4.08, "direct_absorption_at_589_nm_per_μm": 0, "efficiency_of_an_ideal_solar_cell_0.5_μm_thick_by_direct_absorption_percent": 0.0}, "structure": {"cell": {"a": 8.994, "b": 8.17, "c": 9.333}, "sites": [["Be", "4c", 0, 0.1126, 0.25], ["Ge", "4c", 0, 0.5131, 0.25], ["Br", "8f", 0, 0.2846, 0.0633], ["Br", "8g", 0.1891, 0.9545, 0.25]], "relaxed_in": "r²SCAN+rVV10", "starting_structure": "a calculated one from the Alexandria database"}, "ground_state": {"method": "r²SCAN+rVV10", "program": "dft", "energy_above_hull_meV_per_atom": 60, "magnetic_order": "none"}, "notes_on_the_results": {"notes": ["Every transition is moved up by 0.59 eV, which makes the least direct gap 4.03 eV, as in HSE06. The band gap in HSE06 is 4.00 eV, and without phonons nothing is absorbed between the two.", "The transition across r²SCAN+rVV10's least direct gap, at a point near k = (0.57, 0.01, 0), is allowed: its Kane energy 2|p|²/m is 4.43 eV, as a mean over polarisations (13 along a, 0.00 along b and 0.00 along c).", "Some polarisation reaches 1 per μm at 4.03 eV, and at 4.22 eV all of them do, a spread of 0.19 eV. By axis, it is first reached at 4.03 eV along a, 4.10 eV along b and 4.22 eV along c.", "Up to 11 eV, the mean ε₂, smoothed by 0.1 eV, has peaks of 4.9 at 4.3 eV, 5.6 at 5.1 eV and 4.6 at 6.6 eV."]}, "run_times": {"this_property": ["HSE06 single point with band energies (12 atoms, 16 k-points, bands at 7 k-points): 17 s on 16 vCPUs (Intel Xeon).", "r²SCAN+rVV10 single point with independent-particle optics (12 atoms, 75 k-points, 105 bands, k·p interpolation between the k-points): 57 s on 4 vCPUs (Intel Xeon).", "r²SCAN+rVV10 single point with independent-particle optics (12 atoms, 75 k-points, 1 k-point for the optics, 27 empty bands): 30 s on 4 vCPUs (Intel Xeon).", "Together these used 10 vCPU-minutes."]}}